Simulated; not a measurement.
{"formula": "KLaTi2O6", "space_group": "C2/c", "property": "spin–orbit splittings at the band edges", "method": {"name": "r²SCAN with spin–orbit coupling", "program": "dft", "known_error": "In our tests on 11 semiconductors with no atom heavier than tellurium, r²SCAN's split-off energies were typically 5% under the measured ones (in Carrier and Wei, arXiv:cond-mat/0403409), while its gaps are usually too narrow, and its spin splittings have had only one test against measurement (Sakano et al., arXiv:1205.3005)."}, "notes": ["The bands, and so the gap, were made self-consistent with spin–orbit coupling, with no atom moved.", "The crystal has an inversion, which with time reversal keeps every level twofold, so no band's spins are split.", "Coordinates of k are in the reciprocal axes of the conventional cell.", "The remaining notes are on the crystal's structure and ground state.", "In a wide-gap oxide of Ti, V, Nb, Ta, Mo or W, the gap in r²SCAN is typically 0 to 15% below the measured edge of absorption, by our tests."], "values": {"r²SCAN_gap_without_the_coupling_eV": 4.59, "r²SCAN_gap_with_the_coupling_eV": 4.59, "valence_top_at": "near k = (0.94, 0, 0.06)", "conduction_bottom_at": "near k = (0.18, 0, 0.4)", "valence_spin_splitting_meV": 0, "valence_spin_splitting_coefficient_α_eV_Å": 0, "conduction_spin_splitting_meV": 0, "conduction_spin_splitting_coefficient_α_eV_Å": 0}, "structure": {"cell": {"a": 10.789, "b": 10.371, "c": 6.171, "beta": 106.2}, "sites": [["K", "4e", 0, 0.1879, 0.25], ["La", "4e", 0, 0.6071, 0.25], ["Ti", "8f", 0.2079, 0.0822, 0.7653], ["O", "8f", 0.1172, 0.4206, 0.1428], ["O", "8f", 0.1463, 0.2384, 0.6946], ["O", "8f", 0.1525, 0.0164, 0.0041]], "relaxed_in": "r²SCAN", "starting_structure": "a calculated one from the Alexandria database"}, "ground_state": {"method": "r²SCAN", "program": "dft", "energy_above_hull_meV_per_atom": 95, "magnetic_order": "none"}, "notes_on_the_results": {"notes": ["Without the coupling, neither edge is a threefold level that lies clear of the other bands, so no split-off energy is given.", "The remaining notes are on the crystal's structure and ground state.", "The crystal lies 95 meV per atom above another structure of this formula, one from our own calculations in space group P4/mmm."]}, "run_times": {"this_property": ["r²SCAN+SOC single point with band energies (20 atoms, 30 k-points, with a search for the band edges over many further k-points): 42 s on 16 vCPUs (Intel Xeon)."]}}